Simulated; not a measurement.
{"material": "amorphous Ta₆₅Ir₂₁Si₁₄", "nominal_atomic_percent": {"Ir": 21.0, "Si": 14.0, "Ta": 65.0}, "how_its_cells_were_made": "The learned potential PET-MAD-S 1.6 cooled 6 melts of about 100 atoms (starting temperature 3300 to 3600 K) at 36 to 40 K/ps, with its pressure corrected to DFT's, to 45% of their starting temperature, and then to 300 K in a few ps. VASP, in r²SCAN at one k-point, without spin, then relaxed each glass's atoms and volume at 0 K. So fast a quench leaves more disorder than a real glass has, and the composition may really crystallise or unmix.", "cell": "Number 5 of 6. One cell's values scatter about the glass's.", "atoms_in_the_cell": {"Ir": 21, "Si": 14, "Ta": 65}, "structure": {"method": "A learned potential's quench, relaxed in r²SCAN by VASP.", "cubic_cell_side_angstrom": 11.904, "positions_angstrom": {"Ir": [[0.7, 11.5, 11.31], [7.62, 2.46, 9.68], [2.8, 11.18, 4.01], [10.36, 8.14, 9.58], [0.0, 2.55, 6.81], [7.26, 6.98, 5.47], [4.38, 6.36, 5.3], [2.22, 6.33, 7.16], [3.69, 5.57, 9.36], [5.66, 3.77, 8.49], [10.54, 5.51, 9.03], [2.98, 9.67, 10.98], [3.6, 11.17, 6.67], [0.29, 9.97, 5.05], [5.11, 1.62, 10.53], [11.57, 6.94, 2.36], [4.73, 2.97, 1.06], [6.4, 3.0, 3.35], [2.4, 1.73, 7.57], [5.0, 10.54, 8.96], [9.24, 2.69, 6.24]], "Si": [[4.6, 5.51, 1.19], [1.83, 3.21, 4.94], [1.41, 10.22, 7.16], [10.91, 5.18, 3.86], [4.8, 8.38, 3.78], [6.5, 11.22, 7.24], [3.41, 3.04, 9.45], [7.39, 9.17, 11.13], [5.8, 10.42, 2.14], [8.68, 2.35, 3.82], [0.95, 8.76, 3.18], [1.09, 6.18, 0.53], [7.24, 4.3, 1.52], [10.74, 10.9, 0.74]], "Ta": [[11.38, 2.53, 4.01], [3.59, 4.14, 6.74], [7.22, 11.77, 10.03], [0.16, 7.72, 7.17], [10.3, 7.58, 4.87], [10.95, 4.97, 6.47], [8.92, 6.5, 2.59], [2.35, 1.84, 2.77], [2.56, 3.99, 11.84], [10.08, 0.3, 5.13], [8.57, 4.76, 4.73], [4.1, 1.66, 5.17], [0.65, 9.52, 9.46], [0.53, 8.83, 0.53], [5.06, 1.41, 7.8], [5.8, 6.35, 7.79], [2.96, 0.94, 0.12], [6.07, 6.1, 3.2], [6.0, 4.19, 5.71], [3.15, 8.51, 8.26], [8.15, 10.06, 5.66], [11.62, 4.11, 11.2], [1.42, 5.96, 4.72], [2.67, 11.67, 9.23], [5.1, 8.25, 1.1], [7.37, 8.73, 3.27], [8.04, 6.76, 9.79], [7.57, 0.04, 3.35], [9.89, 1.34, 11.18], [0.45, 11.6, 2.76], [3.25, 7.09, 11.44], [9.94, 3.74, 1.75], [1.01, 6.7, 9.9], [9.83, 10.5, 10.22], [9.09, 7.16, 7.25], [5.45, 8.83, 6.57], [8.91, 0.3, 8.0], [0.27, 1.93, 1.0], [2.88, 7.0, 2.59], [8.08, 11.04, 0.82], [10.46, 6.42, 11.7], [2.73, 8.7, 5.32], [1.21, 0.59, 5.5], [8.69, 4.29, 11.14], [7.19, 1.89, 0.49], [10.49, 9.94, 7.25], [9.42, 8.58, 0.71], [9.97, 9.97, 3.17], [3.03, 10.01, 1.72], [9.85, 0.88, 2.18], [7.19, 6.66, 0.47], [7.75, 9.3, 8.48], [1.01, 4.33, 2.39], [11.68, 0.22, 8.46], [10.28, 2.9, 8.78], [5.76, 4.6, 10.91], [8.14, 4.5, 7.91], [0.99, 2.01, 10.09], [3.82, 4.19, 3.45], [7.08, 1.3, 5.69], [5.43, 8.07, 9.97], [5.21, 10.94, 11.63], [4.89, 0.84, 2.57], [1.22, 4.27, 8.49], [5.38, 10.83, 4.72]]}}, "density": {"method": "The volume that VASP's r²SCAN gave after the learned potential's quench.", "known_error": "Against 31 measured amorphous metals it was 3% high on average, and its root-mean-square error in a change was 9%.", "g_per_cm3": 15.9}, "resistivity": {"method": "Calculated by the Kubo–Greenwood formula, in r²SCAN without spin, by our plane-wave PAW DFT code, at 500 eV on a shifted 3×3×3 mesh. The formula's delta function is broadened to a half-width of 0.1 eV at 1/e of its height. The conductivity is averaged over the axes. The structure is VASP's relaxed one, with no thermal motion, so the temperature enters only by the Fermi function. Spin–orbit coupling, localisation beyond the cell, and a real sample's impurities, voids and surfaces are left out.", "known_error": "It narrowly missed our bar on 93 measured amorphous metals with under 40% of Mn, Fe and Co. It was about 10% low on average, and the root-mean-square error of the logarithm was 26% (32% among films), against 53% for one constant. By a split made afterwards, the 71 that are based on transition metals give 21% against 28%, with 83% of clearly different pairs in the right order, where our bar is 85%. All ten that measure over 300 µΩ cm came out at 0.4 to 0.7 of that. Only one of the 93 held nitrogen, and none was a boride or phosphide of an early transition metal.", "at_300_k_microohm_cm": 181.0, "at_other_broadenings_microohm_cm": {"0.05 eV": 177.0, "0.2 eV": 175.0, "0.4 eV": 170.0}, "notes_on_the_results": {"cautions": ["Among the checked alloys that were calculated at 100 to 200 µΩ cm, one constant did as well as this method (22%), so a small difference from another such alloy may not be real."]}}, "density_of_states": {"method": "Our sums over the same levels, in r²SCAN without spin, by our plane-wave PAW DFT code, each broadened by exp(−x²/s²) with s = 0.15 eV, and counting both spins.", "known_error": "It wasn't checked against measurements. A measured Sommerfeld coefficient is larger than the bare one, by the electrons' coupling to vibrations and spins.", "at_the_fermi_level_per_ev_and_atom": 0.64}, "run_times": ["r²SCAN ground state and Kubo–Greenwood sums in our DFT code (100 atoms): 337 s on 16 vCPUs (AMD EPYC)."]}